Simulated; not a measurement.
{"formula": "Mg8AuAl2", "space_group": "Immm", "property": "optical response and colour of a metal", "method": {"name": "r²SCAN", "program": "dft", "known_error": "In our tests on 21 metals, its reflectance near 633 nm missed the measured one by 4 percentage points in the median, but by 19 to 28 in copper, TiN and AuAl₂, and in an earlier test by 38 in VN."}, "notes": ["The spectrum is that of independent particles, without local fields or spin–orbit coupling. The free electrons' damping isn't calculated, but taken as 0.1 eV. The transitions between bands are smeared by 0.1 eV, and their lifetimes, which would smooth peaks and dips, are left out.", "A reflectance is a flat surface's at normal incidence, and the colour is that of its mirror reflection in daylight. They and ε are means over polarisations. The film is free-standing and has that mean ε, and the sunlight is AM1.5G. The sphere is far smaller than the wavelength, and a value for a range is a mean over photon energy.", "The lowest plasmon is taken as the first energy at which ε₁ rises through zero with an ε₂ under 2, or under 5 if that zero is sharp. The strongest peak of energy loss can lie far higher. Over 8 eV ε₁ often grazes zero, so the plasmon can be many eV wide, and another zero could have counted. Its energy hasn't been tested against measurement."], "structure": {"cell": {"a": 4.804, "b": 6.548, "c": 14.363}, "sites": [["Mg", "4g", 0, 0.2546, 0], ["Mg", "4i", 0, 0, 0.1794], ["Mg", "8l", 0, 0.2362, 0.3577], ["Au", "2b", 0, 0.5, 0.5], ["Al", "4j", 0.5, 0, 0.319]], "relaxed_in": "r²SCAN", "starting_structure": "a calculated one from the Alexandria database"}, "values": {"unscreened_plasma_energy_of_free_electrons_eV": 5.26, "least_unscreened_plasma_energy_over_polarisations_eV": 5.01, "polarisation_of_plasmon_and_onset": "none, as they are those of the mean ε", "lowest_plasmon_eV": 11.66, "interband_onset_eV": null, "reflectance_percent": {"450 nm": 81, "550 nm": 79, "633 nm": 77, "650 nm": 76}, "permittivity_at_633_nm": {"ε1": -26, "ε2": 33}, "interband_ε2": {"0.5 eV": 80, "0.75 eV": 40, "1 eV": 33, "1.25 eV": 52, "1.5 eV": 55, "2 eV": 30, "3 eV": 7.4, "5 eV": 1.3}, "plasmonic_quality_−ε1/ε2_at_633_nm": 0.8, "colour_CIELAB": {"L*": 91, "a*": 0, "b*": -2, "C*": 2}, "sunlight_absorbed_by_an_opaque_piece_percent": 24, "daylight_through_a_10_nm_film_percent": 13, "width_of_hyperbolic_range_eV": 0.0, "absorption_of_a_small_sphere_in_water_um2_per_um3": {"400 to 700 nm": 7.2, "700 to 1350 nm": 2.8}, "mean_interband_ε2_from_800_to_2500_nm": 47}, "ground_state": {"method": "r²SCAN", "program": "dft", "energy_above_hull_meV_per_atom": 45, "magnetic_order": "none"}, "notes_on_the_results": {"notes": ["The free electrons' plasma energy is 5.26 eV (5.4 along a, 5.0 along b and 5.4 along c). The mean ε₁ first rises through zero at 1.09 eV, but with an ε₂ of 38 that is too damped to count as a plasmon. The lowest zero that is sharp, or has little loss, is the plasmon at 11.66 eV.", "Up to 8 eV, the mean ε₂ of the transitions between bands has a local peak of 59 at 1.4 eV. It is already over 1 at 0.3 eV, the lowest energy that is looked at, so no onset is given. A clear window, in which it stays under 1 just above the plasmon, is looked for only where the plasmon lies under 5 eV.", "The absorption of a small sphere of it in water has no strong, clear peak between 0.5 and 5 eV, but rises to 219 μm² per μm³ by 5 eV. The sphere's plasmon needs ε₁ near −3.5 and a small ε₂.", "From 1.02 eV to 1.23 eV, ε₁ is negative for one polarisation and positive for another, and that is the widest of several such stretches. But to count as hyperbolic it has to be larger in size than ε₂ in both, and no such range is 0.05 eV wide. Within that stretch it comes nearest at 1.11 eV, where ε is −11 + 36i along a, 9.3 + 33i along b and 7.0 + 48i along c."]}, "run_times": {"this_property": ["r²SCAN single point with independent-particle optics (11 atoms, 243 k-points, 120 bands, k·p interpolation between the k-points): 3.5 min on 4 vCPUs (Intel Xeon)."]}}